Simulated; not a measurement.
{"property": "binding energies and charge levels of a defect pair", "host": "wurtzite AlN", "formula": "AlN", "space_group": "P6_3mc", "defect": "Be on a site of Al next to Be on a site of Al", "symbol": "Be_Al–Be_Al", "method": "The defects' values and the gaps are calculated by DFT, and not measured. The main ones are the hybrid HSE06's, with PBE0's and r²SCAN's beside them where those were obtained. The program is the DFT code, a plane-wave PAW code, at 420 eV, with one mean-value k-point in each supercell. In every functional the cell is held at r²SCAN's lattice, and the host's sites and the distances between them are r²SCAN's. At each charge r²SCAN relaxed many starts in the small cell (sites, bonds made or broken, spins and random moves), and the best of those in the main cell. HSE06 then relaxed the best few at the charges that might be stable, with further starts where a carrier might settle on one atom. PBE0, whose gap is wider, relaxed HSE06's lowest states again. Charged cells have Kumagai and Oba's correction (Phys. Rev. B 89, 195205), by our own code, with the static permittivity. Band edges are the perfect crystal's in the same functional, a hybrid's from a coarse mesh plus r²SCAN's change to a fine one, and they aren't shifted to the measured gap. As a check of the size, r²SCAN's lowest structures were relaxed again in the large cell. There is no spin–orbit coupling, dispersion term or vibrational energy. Each run's spin is collinear and fixed. Open shells with no net spin were tried only on dangling bonds in a covalent crystal, or where some moments had turned over by themselves. Holes on separate anions were mostly tried only with parallel spins, so their net spin is undecided.", "known_error": "Against 60 measured levels of pairs, most of them in Si and none a deep one in an oxide, this method's HSE06 missed by 0.09 eV on average and by at most 0.42, so close levels or spins may be in the wrong order, and 14 of the 60 came out metastable or at or beyond a band's edge. Against 18 measured binding energies HSE06 missed by 0.21 eV on average and by at most 0.74, nearly always binding too strongly. Other functionals' values weren't checked against measurements. Levels in wide-gap oxides and nitrides are probably less sure, since they move with the share of exact exchange. The large cell moved about 95% of r²SCAN's levels and bindings by 0.09 eV or less, though it tends to move a layered host's further. Searching 61 defects again, with three times the random moves, found a lower state in HSE06 for 5 of them, by 0.2 to 0.5 eV, and at 7 of 183 stable charges.", "definitions": "The two parts are nearest neighbours of their kinds of site, and an interstitial lies beside its partner or on an atom beside it. A binding energy is the separate parts' energy less the pair's, so it's positive where they attract. At a fixed charge the parts share it in the cheapest way that their counted states allow, which may leave a hole (h⁺) or an electron (e⁻) to the crystal. At a given Fermi level each has its own stable charge, and electrons come and go at that level. A neutral defect is the lowest of its neutral state and its charged ones with their carriers given to the crystal, at the band's edge or self-trapped. Each charge has the lowest sites, shape and spin that were found for it, so a level may join states on unlike sites. Levels are thermodynamic. Stable charges, structures and unlabelled values are HSE06's. A level at or just beyond an edge is of a localised state, and may lie inside the real gap, above all where HSE06's is too narrow. Another functional's values are for the same charges, from its own valence band, and may lie outside its own gap. They're left out where no such state was obtained in it, or its lowest isn't counted. A state isn't counted if a carrier has over 30% of its weight spread on the far half of the atoms, so shallow, hydrogen-like levels are missing, and such a donor or acceptor shows as charged across the gap. Nor is one in which the host breaks down at an extreme charge, by joining its anions with more holes than the parts bring or by further atoms leaving their sites, though most that have a milder charge's shape do count, as do most pairs with v_O at +2. Such states weren't searched in full. A state's energy is its cell's less the perfect cell's, with its electrons exchanged at the valence band's top and no reservoir for its atoms. Its nearest atoms are in Å from its middle. An atom's moment is the spin in its share of the cell, which can be a neighbour's dangling bond's. A small v is a vacancy.", "notes_with_values_in_HSE06_unless_they_name_another_method": ["Some of these results are doubtful; see the notes after them."], "band_gap_eV": {"HSE06": 5.6, "PBE0": 6.32, "r2SCAN": 4.88}, "binding_energies": {"at_fixed_charge": [{"reaction": "Be_Al(0) + Be_Al(0) + h⁺ → Be_Al–Be_Al(+1)", "binding_eV": {"HSE06": 1.04}}, {"reaction": "Be_Al(-1) + Be_Al(0) → Be_Al–Be_Al(-1)", "binding_eV": {"HSE06": 0.28, "PBE0": 0.28, "r2SCAN": 0.26, "r2SCAN_in_the_large_cell": 0.26}}, {"reaction": "Be_Al(-1) + Be_Al(-1) → Be_Al–Be_Al(-2)", "binding_eV": {"HSE06": -0.6, "PBE0": -0.6, "r2SCAN": -0.59, "r2SCAN_in_the_large_cell": -0.58}}], "by_fermi_level_in_HSE06": [{"fermi_level": "the valence band's top", "reaction": "Be_Al(0) + Be_Al(0) → Be_Al–Be_Al(+1) + e⁻", "doubt": "Undecided, since in HSE06 it would move by +0.4 eV with the rearranged states that aren't counted.", "binding_eV": {"HSE06": 1.04}}, {"fermi_level": "mid-gap", "reaction": "Be_Al(-1) + Be_Al(-1) → Be_Al–Be_Al(-2)", "binding_eV": {"HSE06": -0.6}}, {"fermi_level": "the conduction band's bottom", "reaction": "Be_Al(-1) + Be_Al(-1) → Be_Al–Be_Al(-2)", "binding_eV": {"HSE06": -0.6}}], "between_neutral_defects_in_HSE06": {"binding_eV": {"HSE06": 0.15}, "with_their_carriers_in_the_crystal": []}, "further_apart_in_r2SCAN": {"charge": -2, "about": "Some pairings beyond nearest neighbours, on the nearest pair's kinds of site, each relaxed once at its spin, with no search. A negative energy means that it's bound more strongly.", "pairings": [{"sites_apart_Å": 4.37, "energy_above_the_nearest_pair_eV": {"r2SCAN": -0.23}}, {"sites_apart_Å": 4.37, "energy_above_the_nearest_pair_eV": {"r2SCAN": -0.22}}, {"sites_apart_Å": 4.37, "energy_above_the_nearest_pair_eV": {"r2SCAN": -0.2}}]}}, "stable_charges_in_HSE06": [1, -1, -2], "charge_transition_levels": [{"transition": "(+1/-1)", "above_valence_band_eV": {"HSE06": 0.89, "PBE0": 1.26, "r2SCAN": 0.19, "r2SCAN_in_the_large_cell": 0.18}, "below_conduction_band_in_HSE06_eV": 4.71}, {"transition": "(-1/-2)", "above_valence_band_eV": {"HSE06": 1.89, "PBE0": 2.27, "r2SCAN": 1.37, "r2SCAN_in_the_large_cell": 1.36}, "below_conduction_band_in_HSE06_eV": 3.7}], "levels_of_metastable_charges_between": [{"transition": "(+1/0)", "above_valence_band_eV": {"HSE06": 0.9, "PBE0": 1.27, "r2SCAN": -0.02, "r2SCAN_in_the_large_cell": -0.01}, "below_conduction_band_in_HSE06_eV": 4.7}, {"transition": "(0/-1)", "above_valence_band_eV": {"HSE06": 0.88, "PBE0": 1.25, "r2SCAN": 0.39, "r2SCAN_in_the_large_cell": 0.37}, "below_conduction_band_in_HSE06_eV": 4.72}], "parts_alone": {"Be_Al": {"stable_charges_in_HSE06": [0, -1], "charge_transition_levels": [{"transition": "(0/-1)", "above_valence_band_eV": {"HSE06": 1.01, "PBE0": 1.39, "r2SCAN": 0.52, "r2SCAN_in_the_large_cell": 0.52}, "below_conduction_band_in_HSE06_eV": 4.58}]}}, "states": [{"method": "HSE06", "charge": 1, "stable_for_fermi_levels_eV": [0.0, 0.89], "net_spin_μB": 1, "structure": "One N lies between the sites, with 1 N at 1.44 Å, 1 Be at 1.62 Å and 1 Al at 2.00 Å. One Be lies 0.49 Å from a 4-fold site of Al, with 3 N at 1.69 to 1.70 Å. One Be lies 0.48 Å from a 4-fold site of Al, with 3 N at 1.62 to 1.66 Å. A 4-fold site of N is empty, 1.52 Å from the N, 2.37 Å from the Be and 2.19 Å from the Be. Its largest moments, in μB, are 0.71 on N and 0.14 on N.", "energy_eV": {"HSE06": 895.97}, "of_which_Kumagai_Oba_correction_eV": 0.095, "nearest_atoms": ["N 0.68 0.96 -0.56", "Be -0.11 -1.75 1.41", "Be -0.46 0.29 -1.50", "N 1.50 1.44 -1.64", "N -0.17 -1.28 -1.87", "N -1.68 1.35 -1.86", "N 1.37 -2.16 0.70", "N -0.11 -1.32 3.05", "N -1.59 -2.18 0.70", "Al 1.62 1.49 1.11", "Al -1.96 1.57 1.34", "Al 3.12 0.47 -1.21", "Al 1.49 3.32 -1.21"], "next_state_found": {"method": "HSE06", "higher_by_eV": {"HSE06": 0.07}, "net_spin_μB": 1, "structure": "One Be lies 0.49 Å from a 4-fold site of Al, with 3 N at 1.69 to 1.70 Å. One Be lies 0.35 Å from a 4-fold site of Al, with 4 N at 1.65 to 1.94 Å. Those two atoms are 3.45 Å apart. Of the host's other atoms, these have drawn together: N–N from 3.11 to 1.41 Å. Of the host's other atoms, these have drawn apart: Al–N from 1.89 to 3.06 Å. Its largest moments, in μB, are 0.41 on N and 0.36 on N."}}, {"method": "HSE06", "charge": 0, "stable_for_fermi_levels_eV": null, "net_spin_μB": 2, "structure": "One Be lies 0.43 Å from a 4-fold site of Al, with 3 N at 1.72 Å. One Be lies 0.45 Å from a 4-fold site of Al, with 3 N at 1.70 to 1.73 Å. Those two atoms are 3.08 Å apart. Its largest moments, in μB, are 0.80 on N and 0.78 on N.", "energy_eV": {"HSE06": 896.866}, "of_which_Kumagai_Oba_correction_eV": 0}, {"method": "HSE06", "charge": -1, "stable_for_fermi_levels_eV": [0.89, 1.89], "net_spin_μB": 1, "structure": "One Be lies 0.41 Å from a 4-fold site of Al, with 3 N at 1.70 to 1.73 Å. One Be lies on a 4-fold site of Al, with 4 N at 1.77 to 1.84 Å. Those two atoms are 3.47 Å apart. Its largest moments, in μB, are 0.77 on N.", "energy_eV": {"HSE06": 897.743}, "of_which_Kumagai_Oba_correction_eV": 0.308, "nearest_atoms": ["Be 0.00 0.92 -1.47", "Be 0.00 -0.92 1.47", "N 0.00 -0.77 -1.67", "N 1.48 1.79 -1.65", "N -1.48 1.78 -1.65", "N 0.00 0.82 1.13", "N -1.50 -1.73 0.87", "N 1.50 -1.73 0.87", "N 0.00 -0.86 3.31"], "next_state_found": {"method": "HSE06", "higher_by_eV": {"HSE06": 0.04}, "net_spin_μB": 1, "structure": "One Be lies on a 4-fold site of Al, with 4 N at 1.77 to 1.84 Å. One Be lies 0.41 Å from a 4-fold site of Al, with 3 N at 1.70 to 1.72 Å. Those two atoms are 3.48 Å apart. Its largest moments, in μB, are 0.79 on N."}}, {"method": "HSE06", "charge": -2, "stable_for_fermi_levels_eV": [1.89, 5.6], "net_spin_μB": 0, "structure": "One Be lies on a 4-fold site of Al, with 4 N at 1.79 to 1.89 Å. One Be lies on a 4-fold site of Al, with 4 N at 1.80 to 1.89 Å. Those two atoms are 2.99 Å apart.", "energy_eV": {"HSE06": 899.638}, "of_which_Kumagai_Oba_correction_eV": 1.018, "nearest_atoms": ["Be -0.75 -1.29 0.00", "Be 0.75 1.29 0.00", "N -0.72 0.41 -0.55", "N -0.78 -1.35 1.83", "N 0.78 1.35 1.83", "N 2.29 0.48 -0.59", "N 0.73 -2.22 -0.59", "N 0.77 3.09 -0.60", "N -2.29 -2.21 -0.60"]}], "search": {"charges_tried": [-4, -3, -2, -1, 0, 1, 2], "r2SCAN_relaxations_in_the_small_cell": 401, "r2SCAN_relaxations_in_the_main_cell": 42, "HSE06_relaxations": 33}, "host_crystal": {"lattice": "relaxed in r²SCAN", "primitive_cell_Å": ["3.1066 0.0000 0.0000", "-1.5533 2.6904 0.0000", "0.0000 0.0000 4.9785"], "atoms_Å": ["Al 0.0000 1.7936 0.0010", "Al 1.5533 0.8968 2.4902", "N 0.0000 1.7936 1.9008", "N 1.5533 0.8968 4.3900"], "static_permittivity_in_r2SCAN_xx_yy_zz": [7.7, 7.7, 9.1], "supercells": {"small": {"atoms": 72, "nearest_image_Å": 9.6}, "main": {"atoms": 160, "nearest_image_Å": 12.4, "matrix": [[-4, 0, 0], [1, -2, 2], [2, 5, 0]], "k_point": [0.188, 0.145, 0.25]}, "large": {"atoms": 320, "nearest_image_Å": 15.9}}}, "notes_on_the_results": {"notes_with_values_in_HSE06_unless_they_name_another_method": ["Be_Al–Be_Al(+1) has more of the host's atoms off their sites than at -2, so its further carriers may be held by the rearranged host as much as by the defect.", "Be_Al–Be_Al(0) has another spin within 0.1 eV, so its spin is undecided.", "Be_Al–Be_Al(+2) has a state in which atoms of the host have joined or left their sites to take the further holes, which isn't counted. It would lie under the less positive charges for a Fermi level below 0.36 eV."]}, "run_times": ["search of many r²SCAN relaxations, four at a time, in the small cell, 9 runs (72 atoms): 350 to 1,064 s each on 16 vCPUs (AMD EPYC).", "r²SCAN relaxation, in the main cell, 46 runs: 26 to 142 s each on 8 vCPUs (AMD EPYC, Intel Xeon).", "HSE06 band edges, in the primitive cell (4 atoms): 8 s on 32 vCPUs (AMD EPYC).", "r²SCAN band edges, in the primitive cell, 2 runs (4 atoms): 6 to 10 s each on 32 vCPUs (AMD EPYC).", "HSE06 relaxation, in the main cell, 34 runs: 5 to 19 s each on one H100.", "r²SCAN relaxation, in the large cell: 29 s on 32 vCPUs (AMD EPYC).", "r²SCAN relaxation, in the large cell, 4 runs: 4 to 7 s each on one H100.", "PBE0 relaxation, in the main cell, 5 runs: 4 to 6 s each on one H100.", "PBE0 band edges, in the primitive cell (4 atoms): 9 s on 32 vCPUs (AMD EPYC)."]}